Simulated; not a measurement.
{"property": "adsorption energy", "adsorbate": "C2H6", "adsorbate_name": "ethane", "adsorbate_formula": "C2H6", "surface": "bare rutile TiO₂(110)", "series": ["Adsorption of ethyl compounds, EtX, on bare rutile TiO₂(110), changing the head group X", "Adsorption of C2H6 on rutile TiO₂(110), changing how the surface is ended"], "definition": "The energy of the slab with one adsorbate, less those of the relaxed clean slab and the free adsorbate, so that a negative one means binding. It has no zero-point, thermal or spin–orbit term.", "method": "Plane-wave PAW DFT, with a dipole correction and Gaussian smearing of 0.01 eV, extrapolated to none. r²SCAN+rVV10 relaxed the slabs at a cutoff of 570 eV with a shifted 2×2 mesh. rev-vdW-DF2, RPBE-D3, HSE06-D3 and ωB97M-V are self-consistent single points on those structures, at 510 eV (570 for ωB97M-V). D3 is the dftd3 library's, with zero damping for RPBE and Becke–Johnson damping for HSE06. The free adsorbate is in a box, at Γ. The DFT code's cutoffs are the middle of a smooth edge, and its single points have its search for lower electronic states. The slab's runs have no spin, and that with the adsorbate was tested for a magnetic state.", "slab": "The slab was cut from the bulk crystal, with 3 trilayers, of which the lowest is held. Its back has split water, which stands in for the crystal below. Its cell has 78 O, 12 H and 36 Ti, and one adsorbate on one side, which is 0.87 per nm².", "search": "The learned potential PET-MAD with D3 proposed poses from 80 starts and 48 further moves. DFT took a few steps in 10 trials, and went on to relax 4. The search was for the whole molecule, and didn't look for its reactions, whose products may lie much lower. Starts were put in contact, so a barrier may lie between the gas and a structure here.", "known_errors": "Against 25 measured energies of small molecules on bare MgO, TiO₂ and ZnO, r²SCAN+rVV10 passed our check. It missed them by 0.12 eV on average (20% of their mean), always binding too strongly, and changes between like cases by 0.08 eV (23%). The other methods' errors in the energies were 9% in rev-vdW-DF2, 17% in RPBE-D3, 24% in HSE06-D3 and 19% in ωB97M-V. In 76 adsorptions of molecules on silicon and, less often, its oxide and nitride, mostly weak ones, the mean differences from our values corrected to CCSD(T) were 8% (0.05 eV) for r²SCAN+rVV10, 10% for rev-vdW-DF2, 12% for ωB97M-V, 15% for RPBE-D3 and 17% for HSE06-D3. In 70 random cases, two searches that were at least as thorough as this one differed by over 0.05 eV in five (by up to 1.2 eV, or about 50%), and in a sixth only one of them found a minimum with the molecule whole. So a lower structure is missed in a few per cent or more. In 25 cases, 1.3 to 2 times the area moved the energy by 0.02 eV on average (1%), and 0.19 at most. In 27 cases on nine crystalline faces, a slab half as thick again moved it by 0.01 eV on average (1%) and 0.08 at most, but on rutile TiO₂(110) the thickness moved it by up to 0.3 eV (12%).", "notes": ["Binding on this face swings with the number of layers. On the bare slab, split water is bound about 0.1 eV (8%) more strongly than the mean for six and seven layers, and NH₃ within 2% of it. The slab's highest filled level lies in its lower half, about 0.3 eV inside the upper half's gap."], "adsorption_energy_eV": {"r²SCAN+rVV10": -0.46, "rev-vdW-DF2": -0.36, "RPBE-D3": -0.43, "HSE06-D3": -0.49, "ωB97M-V": -0.48}, "agreement": "The 5 functionals agree on the sign. They span 0.13 eV, or 28% of r²SCAN+rVV10's value.", "in_r²SCAN+rVV10": {"geometry": {"about": "A bond here is a distance within 0.4 Å of the sum of two covalent radii, or 0.3 Å with H, and a partial one within about 0.7 Å.", "binding": "Its H is near enough to the surface's Ti for a long or partial bond.", "bonds_to_the_surface": {"adsorbate H (which had bonds to 1 C) to surface Ti (which had bonds to 5 O)": {"ang": [2.44], "bond_index_ICOBI": [0.02]}}, "height_of_its_lowest_C_over_the_outermost_O_ang": 1.69, "its_most_changed_bonds_free_and_adsorbed_ang": {"C–H": [[1.091, 1.099], [1.091, 1.099], [1.091, 1.091], [1.091, 1.091]], "C–C": [[1.522, 1.523]]}, "largest_move_in_the_slab_but_for_H_ang": {"O": 0.06}, "shortest_distance_to_its_periodic_images_ang": 7.94}, "parts_of_the_energy_eV": {"straining_the_slab": 0.03, "straining_the_adsorbate": 0.05, "joining_the_two_in_those_shapes": -0.54}, "rVV10's_term_within_the_whole_eV": -0.24, "bader_charges_e": {"net_on_the_adsorbate's_atoms": 0.03, "at_its_closest_bonds_before_and_after": {"adsorbate H (which had bonds to 1 C)": [-0.02, -0.06], "surface Ti (which had bonds to 5 O)": [2.33, 2.33]}}, "dipole_of_the_free_adsorbate_debye": 0.0, "shift_of_the_vacuum_level_on_adsorption_eV": -0.34, "structure": {"about": "In Å, from the slab's nearest atom, with z along the outward normal.", "cell_ang": [[10.972, 0.0, 0.0], [3.312, 10.46, 0.0], [0.0, 0.0, 31.0]], "adsorbate": ["C -0.59 -0.38 3.11", "C -1.74 -1.37 3.12", "H -0.03 -0.41 4.05", "H -0.93 0.65 2.96", "H 0.16 -0.64 2.35", "H -2.29 -1.33 4.07", "H -1.40 -2.40 2.98", "H -2.50 -1.12 2.37"], "nearest_atoms_of_the_slab": ["Ti 0.00 0.00 0.00", "Ti -2.36 -1.76 0.00", "O -1.90 0.11 0.26", "O -0.46 -1.87 0.25", "O -1.90 2.60 1.42", "O -0.46 -4.35 1.42", "O 1.92 -0.12 0.30", "O -4.29 -1.64 0.31", "O 1.91 -2.61 1.42", "O -4.27 0.85 1.42", "O 0.48 1.85 0.31", "O -2.85 -3.61 0.30", "Ti 0.74 -3.50 0.35", "Ti -3.10 1.74 0.35", "Ti 3.11 -1.75 0.36", "Ti -5.48 -0.01 0.36", "Ti -0.72 3.48 0.36", "Ti -1.65 -5.24 0.36"]}}, "orbital_levels_from_the_vacuum_eV": {"about": "A thin slab's edges differ from a thick crystal's, and may be those of either face. An empty level within 1.2 eV of the vacuum is left out.", "r²SCAN+rVV10": {"clean_slab_over_the_whole_zone": {"highest_filled": -7.53, "lowest_empty": -5.3}, "free_adsorbate": {"highest_filled": -8.42}, "clean_slab_on_the_mesh": {"highest_filled": -7.59, "lowest_empty": -5.22}, "with_the_adsorbate_on_the_mesh": {"highest_filled": -7.25, "lowest_empty": -4.88, "shares_of_those_on_the_adsorbate": [0.0, 0.0]}}, "HSE06": {"clean_slab_over_the_whole_zone": {"highest_filled": -8.26, "lowest_empty": -4.88}, "free_adsorbate": {"highest_filled": -9.18}, "clean_slab_on_the_mesh": {"highest_filled": -8.33, "lowest_empty": -4.82}, "with_the_adsorbate_on_the_mesh": {"highest_filled": -8.01, "lowest_empty": -4.49, "shares_of_those_on_the_adsorbate": [0.0, 0.0]}}}, "runs_below": "They are those on the slab with its adsorbate, and any that ran out of memory. The references' had like inputs, and are left out with their warnings. The first steps were stopped after six on purpose, which the DFT code can call a failure.", "run_times": ["search for poses with the learned potential PET-MAD-S 1.6.0 and D3 (134 atoms): 1,198 s on 16 vCPUs (Intel Xeon).", "r²SCAN+rVV10 first steps from several poses in the DFT code, 3 runs (134 atoms): 1,107 to 2,422 s each on 8 vCPUs (AMD EPYC, Intel Xeon).", "r²SCAN+rVV10 relaxation, 4 runs (134 atoms): 363 to 1,061 s each on 8 vCPUs (AMD EPYC, Intel Xeon).", "r²SCAN+rVV10 single point (134 atoms): 441 s on 16 vCPUs (AMD EPYC).", "rev-vdW-DF2 and RPBE single points (134 atoms): 224 s on 8 vCPUs (Intel Xeon).", "HSE06 single point (134 atoms): 1,575 s on 16 vCPUs (Intel Xeon).", "run in the DFT code that needed more memory: 2,011 s on 16 vCPUs (AMD EPYC).", "ωB97M-V single point (134 atoms): 1,807 s on 32 vCPUs (AMD EPYC)."]}